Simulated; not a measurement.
{"material": "Ruddlesden–Popper Ca₂HfO₄, as a (001) film at 0% biaxial strain", "wanted": "its permittivity, soft modes and gap, as a capacitor's dielectric", "series": ["Ruddlesden–Popper A₂HfO₄, as a (001) film at 0% biaxial strain: A changes", "Ruddlesden–Popper Ca₂MO₄, as a (001) film at 0% biaxial strain: M changes", "Ruddlesden–Popper Ca₂HfO₄, as a (001) film under biaxial strain: the strain changes", "Ruddlesden–Popper Caₙ₊₁HfₙO₃ₙ₊₁, as a (001) film at 0% biaxial strain: n changes"], "method": "Plane-wave PAW DFT in VASP 6.6.1 (a patched build, r10), at 0 K and without spin, in a neutral periodic cell, Ca₈Hf₄O₁₆. It has a cutoff of 600 eV, mostly the GW potentials, a correction for Pulay stress, and 8 k-points, moved a quarter of a step off Γ. The learned potential PET-MAD searched for distortions from 33 shaken starts, and PBEsol relaxed its lowest minimum. Each functional relaxed the atoms and the lattice itself, and went on downhill wherever a vibration at Γ was unstable, alone or with a strain, whose stiffness was taken from the learned potential. So only distortions with this cell's period were tried. The film is a bulk cell with no surfaces, which can stretch and shear out of its plane. Its strain is counted from the stress-free cell's lattice in the same functional, made tetragonal at its own volume, and is positive in tension. Force constants are by central differences: along all 81 directions in PBEsol, and along the soft and polar ones (10 in r²SCAN+rVV10 and 10 in the LDA) in the others, with PBEsol's between the rest. Optical permittivities and Born charges are by perturbation theory, which VASP doesn't have for meta-GGAs. So each permittivity that is labelled r²SCAN+rVV10 has that functional's structure and forces, but PBEsol's optical part and Born charges on that structure. For fields of 1 MV/cm, the atoms are relaxed at fixed strain under the field's forces on their zero-field Born charges, with the symmetry that the field leaves. Gaps are on a finer mesh through Γ. A hybrid's is for the r²SCAN+rVV10 structure, as PBEsol's gap there plus the hybrid's change from it on a coarse mesh. The dielectric-dependent hybrid is PBE0 with its share of exact exchange set to 1 over PBEsol's mean optical permittivity there.", "definitions": "Permittivities are relative and at fixed strain, for one domain with classical ions at 0 K, and have no part from moving walls, hopping defects or carriers. a, b and c are the conventional axes of the ideal Ruddlesden–Popper structure, as this cell deforms them. Where it shears them, values along a, b and c are along the three perpendicular directions that lie nearest to them. A mean is a third of the trace. A numerical range is for every force constant being 0.1 eV/Å² stiffer or softer, and a permittivity is given as over a value where a direction that carries a dipole is too flat to resolve. The permittivity between two fields is the change in electric displacement over the change in field, each applied to the relaxed cell. An axis's soft mode is the lowest transverse vibration that gives at least a tenth of the ions' permittivity along it, or else the one that gives most. Where several give about a tenth, a slight change in the forces can change which that is. Even with no strain, a film's plane can split equal vibrations, and so their share. Vibrations within 5 per cm of each other count as one. A negative frequency is an imaginary one. A polar distortion is one that allows a polarisation which the ions on their ideal sites wouldn't, and may be only a dopant's off-centring. Shifts are from the nearest ideal sites, less the anions' mean shift. Their polarisation has no part from the electrons, and includes that of the atoms that move around a dopant or vacancy, which isn't ferroelectricity. Space groups hold within 0.012 Å, and coordinations are Hoppe's effective ones. A cell's framework is the bonds of the cations on Hf's sites, up to 1.3 times each one's mean length. The cell counts as its phase while it keeps most of the ideal framework's bonds, gains few others, and keeps roughly its shape, so it may be tilted, distorted, or rebuilt around a dopant.", "known_errors": ["Against measurements, where the first method is judged by marks that were set beforehand. In these checks alone, a cell with any polar distortion counts as having a 1/ε of 0, since none of the measured crystals is ferroelectric.", "1/ε of zirconates, hafnates, scandates and like perovskites at room temperature, in r²SCAN+rVV10, PBEsol and the LDA: 22 values are off by a mean 10%, 13% and 11%, or with signs −2.5%, −8% and −2.3% (mark 20%). That passes.", "1/ε between undoped oxides or their axes, in r²SCAN+rVV10, PBEsol and the LDA: 20 changes are off by 23%, 24% and 26% of their mean size (mark 50%); the sign is right in 20, 20 and 20 of 20 (mark 80%). That passes. Scored again afterwards, with each polar cell's own permittivity: 20 changes are off by 24%, 26% and 26% of their mean size; the sign is right in 20, 19 and 20 of 20.", "Anatase's soft mode under strain, with no measurement on strained rutile, in r²SCAN+rVV10, PBEsol and the LDA: 3 changes are off by 113%, 121% and 62% of their mean size (mark 50%); the sign is right in 3, 3 and 3 of 3 (mark 100%). That misses.", "The permittivity in a field has no check against measurements for such oxides.", "Undoped oxides' soft modes at room temperature, in r²SCAN+rVV10, PBEsol and the LDA: 11 values are off by a mean 17%, 27% and 15%, or with signs −14%, −27% and −9% (mark 15%). That misses.", "Lattice constants from rutile to RuO₂, IrO₂ and SnO₂, in r²SCAN+rVV10, PBEsol and the LDA: 6 changes are off by 10%, 17% and 16% of their mean size (mark 20%); the sign is right in 6, 6 and 6 of 6 (mark 100%). That passes.", "Undoped oxides' lattice constants at room temperature, in r²SCAN+rVV10, PBEsol and the LDA: 12 values are off by a mean 0.2%, 0.3% and 1.2%, or with signs −0.2%, −0.3% and −1.2% (mark 0.5%). That passes.", "Undoped oxides' optical permittivity, which for the first method is PBEsol's on its structure, in r²SCAN+rVV10, PBEsol and the LDA: 7 values are off by a mean 15%, 16% and 15%, or with signs 15%, 16% and 15% (mark 10%). That misses.", "Undoped oxides' gaps, mostly optical ones, in HSE06, the dielectric-dependent hybrid, r²SCAN+rVV10, PBEsol and the LDA: 18 values are off by a mean 8%, 6%, 29%, 42% and 40%, or with signs −2.6%, 3.0%, −29%, −42% and −40% (mark 10%); 11 changes are off by 38%, 20%, 38%, 48% and 43% of their mean size (mark 50%); the sign is right in 10, 11, 10, 9 and 10 of 11 (mark 80%). That passes.", "A ferroelectric cell's permittivity is that of one frozen domain. So a dopant or strain that makes it more polar can lower it here, and yet raise it at room temperature, by bringing the Curie point nearer. No such permittivity has a check against measurements.", "A finer k-mesh moved a soft mode's force constant by up to 0.1 eV/Å² in rutile, anatase and SrTiO₃, which is about 3% of a permittivity of 100, and 30% of one of 1,000. Equivalent axes can differ by as much. Four cases were repeated whole on finer meshes, which moved their gaps by under 1%.", "In the first 63 repeats in Quantum ESPRESSO, with other potentials, PBEsol's 1/ε differed by a median 3%. Soft crystals differed more: KTaO₃'s permittivity was about 330 here and 2,500 there, and BaO's 109 and 75.", "The learned potential slightly favours polar forms. Of the first 135 cells that were searched again from another seed, two ended lower, by 1 and 4 meV per formula unit. "], "static_permittivity_normal_to_the_film": {"r²SCAN+rVV10": 13.5, "PBEsol": 14.4, "LDA": 14.1}, "static_permittivity_along_a_b_c": {"r²SCAN+rVV10": [19.8, 19.8, 13.5], "PBEsol": [21.5, 21.5, 14.4], "LDA": [20.4, 20.4, 14.1]}, "mean_static_permittivity": {"r²SCAN+rVV10": 17.7, "PBEsol": 19.2, "LDA": 18.3}, "principal_static_permittivities": {"r²SCAN+rVV10": [13.5, 19.1, 20.5], "PBEsol": [14.4, 20.9, 22.2], "LDA": [14.1, 19.8, 21.0]}, "optical_permittivity_along_a_b_c": {"PBEsol on the r²SCAN+rVV10 structure": [4.06, 4.06, 4.0], "PBEsol": [4.06, 4.06, 3.99], "LDA": [4.1, 4.1, 4.02]}, "normal to the film": {"static_permittivity's_numerical_range": {"r²SCAN+rVV10": [13.3, 13.8], "PBEsol": [14.1, 14.7], "LDA": [13.9, 14.4]}, "permittivity_between_fields_of_±1_MV_per_cm": {"r²SCAN+rVV10": 13.5, "PBEsol": 14.4, "LDA": 14.1}, "polarisation_gained_in_each_field_uC_per_cm2": {"r²SCAN+rVV10": [1.11, 1.11], "PBEsol": [1.19, 1.19], "LDA": [1.16, 1.16]}, "energy_stored_in_each_field_J_per_cm3": {"r²SCAN+rVV10": [0.55, 0.55], "PBEsol": [0.6, 0.6], "LDA": [0.58, 0.58]}}, "soft_mode_along_a_b_c_per_cm": {"r²SCAN+rVV10": [96, 96, 194], "PBEsol": [89, 89, 186], "LDA": [89, 89, 191]}, "its_share_of_the_ions'_permittivity": {"r²SCAN+rVV10": [0.12, 0.12, 0.23], "PBEsol": [0.12, 0.12, 0.29], "LDA": [0.14, 0.14, 0.27]}, "the_cell's_lowest_and_highest_optical_vibration_per_cm": {"PBEsol": [66, 757]}, "gap_eV": {"r²SCAN+rVV10": 4.93, "PBEsol": 4.35, "LDA": 4.31, "HSE06": 6.09, "dielectric-dependent hybrid": 6.83}, "dielectric-dependent_hybrid's_share_of_exact_exchange": 0.248, "space_group": {"r²SCAN+rVV10": "Pbca", "PBEsol": "Pbca", "LDA": "Pbca"}, "a_b_c_A": {"r²SCAN+rVV10": [4.018, 4.018, 11.815], "PBEsol": [4.019, 4.019, 11.781], "LDA": [3.982, 3.982, 11.64]}, "angles_deg": {"r²SCAN+rVV10": [90.0, 90.0, 90.0], "PBEsol": [90.0, 90.0, 90.0], "LDA": [90.0, 90.0, 90.0]}, "volume_per_formula_unit_A3": {"r²SCAN+rVV10": 95.4, "PBEsol": 95.12, "LDA": 92.28}, "mean_polar_shift_of_Hf_along_a_b_c_A": {"r²SCAN+rVV10": [0.0, 0.0, 0.0], "PBEsol": [0.0, 0.0, 0.0], "LDA": [0.0, 0.0, 0.0]}, "mean_angle_at_the_anions_that_join_octahedra_deg": {"r²SCAN+rVV10": 148.2, "PBEsol": 147.7, "LDA": 147.1}, "as_a_film": {"normal_along_a_b_c": [0.0, 0.0, 1.0], "mean_stress_in_the_plane_GPa": {"r²SCAN+rVV10": 0.0, "PBEsol": 0.0, "LDA": 0.0}, "energy_over_the_stress-free_cell_meV_per_formula_unit": {"r²SCAN+rVV10": 9.0, "PBEsol": 8.6, "LDA": 11.3}}, "what_explains_them_in_r²SCAN+rVV10": {"by_element": {"Ca": {"mean_bond_A": 2.353, "shortest_bond_A": 2.241, "coordination": 5.1, "largest_shift_A": 0.33, "mean_PBEsol_born_charge_along_a_b_c_e": [2.31, 2.31, 2.51]}, "Hf": {"mean_bond_A": 2.083, "shortest_bond_A": 2.072, "coordination": 6.0, "largest_shift_A": 0.0, "mean_PBEsol_born_charge_along_a_b_c_e": [5.52, 5.52, 4.81]}, "O": {"largest_shift_A": 0.6, "mean_PBEsol_born_charge_along_a_b_c_e": [-2.54, -2.54, -2.46]}}, "framework's_bonds": {"ideal": 24, "lost": 0, "new": 0}, "valence_edge": {"over_the_mean_potential_at_the_oxygen_cores_eV": 121.33, "elements'_shares": {"O": 0.93, "Ca": 0.05}}, "conduction_edge": {"over_the_mean_potential_at_the_oxygen_cores_eV": 126.26, "elements'_shares": {"Hf": 0.74, "Ca": 0.21, "O": 0.05}}}, "changes": {"from": "Ruddlesden–Popper Ca₂HfO₄, stress-free", "1000 over the mean static permittivity": {"r²SCAN+rVV10": -1.1, "PBEsol": -1.1, "LDA": -1.4, "methods_agree_on_the_sign": "yes"}, "the gap, in eV": {"r²SCAN+rVV10": -0.01, "PBEsol": -0.02, "LDA": -0.02, "HSE06": -0.01, "dielectric-dependent hybrid": -0.01, "methods_agree_on_the_sign": "too close to tell"}}, "second_code": {"method": "PBEsol in Quantum ESPRESSO 7.5, with PseudoDojo's norm-conserving potentials at 100 Ry, on VASP's PBEsol structure and k-points. It has its own optical permittivity, Born charges and forces, with the ions free only along VASP's responses to fields. A negative inverse means that this structure is unstable there.", "1000_over_each_principal_static_permittivity": {"VASP": [45.1, 47.9, 69.5], "Quantum ESPRESSO": [43.9, 45.7, 68.8]}, "mean_optical_permittivity": {"VASP": 4.04, "Quantum ESPRESSO": 4.0}, "its_pressure_less_VASP's_GPa": -1.2}, "r²SCAN+rVV10_structure": {"cell_A": [[4.018, 4.018, 0.0], [4.018, -4.018, 0.0], [0.0, 0.0, -11.815]], "fractional_positions": {"Ca": "0.0139 0.5505 0.1546; 0.9861 0.4495 0.8454; 0.4861 0.0505 0.1546; 0.5139 0.9495 0.8454; 0.0139 0.9495 0.6546; 0.9861 0.0505 0.3454; 0.4861 0.4495 0.6546; 0.5139 0.5505 0.3454", "Hf": "0.0000 0.5000 0.5000; 0.5000 0.0000 0.5000; 0.0000 0.0000 0.0000; 0.5000 0.5000 0.0000", "O": "0.0941 0.5405 0.6683; 0.9059 0.4595 0.3317; 0.3024 0.3023 0.4671; 0.0941 0.9595 0.1683; 0.9059 0.0405 0.8317; 0.4059 0.0405 0.6683; 0.5941 0.9595 0.3317; 0.3024 0.1977 0.9671; 0.1976 0.8023 0.4671; 0.1976 0.6977 0.9671; 0.8024 0.1977 0.5329; 0.6976 0.6977 0.5329; 0.4059 0.4595 0.1683; 0.5941 0.5405 0.8317; 0.6976 0.8023 0.0329; 0.8024 0.3023 0.0329"}}, "run_times": ["a search with the learned potential PET-MAD, 2 runs (28 atoms): 80 to 146 s each on 16 vCPUs (AMD EPYC, Intel Xeon).", "PBEsol permittivity and Born charges by perturbation theory in Quantum ESPRESSO (28 atoms): 1,625 s on 16 vCPUs (AMD EPYC).", "PBEsol forces on displaced atoms in Quantum ESPRESSO, 3 runs (28 atoms): 376 to 982 s each on 16 vCPUs (AMD EPYC, Intel Xeon)."]}